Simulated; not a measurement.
{"formula": "AlPO4", "space_group": "P2_1", "property": "spin–orbit splittings at the band edges", "method": {"name": "r²SCAN with spin–orbit coupling", "program": "dft", "known_error": "In our tests on 11 semiconductors with no atom heavier than tellurium, r²SCAN's split-off energies were typically 5% under the measured ones (in Carrier and Wei, arXiv:cond-mat/0403409), while its gaps are usually too narrow, and its spin splittings have had only one test against measurement (Sakano et al., arXiv:1205.3005)."}, "notes": ["The bands, and so the gap, were made self-consistent with spin–orbit coupling, with no atom moved.", "Coordinates of k are in the reciprocal axes of the conventional cell.", "The remaining notes are on the crystal's structure and ground state.", "A real form can lie above another if it is made at high pressure or temperature. DFT can also misrank two forms, as r²SCAN puts rutile above anatase, and hcp Co above bcc.", "The gap in r²SCAN is typically 20 to 30% too narrow, by our tests."], "caution": "The crystal's structure or ground state is in some doubt; see the notes after the results.", "values": {"r²SCAN_gap_without_the_coupling_eV": 6.28, "r²SCAN_gap_with_the_coupling_eV": 6.28, "valence_top_at": "zone-boundary point k = (0.5, 0, 0)", "conduction_bottom_at": "Γ", "valence_spin_splitting_meV": 0, "valence_spin_splitting_coefficient_α_eV_Å": "under 0.05", "conduction_spin_splitting_meV": 0, "conduction_spin_splitting_coefficient_α_eV_Å": "under 0.05"}, "measured": ["Measured on AlPO4 (phase not stated): optical gap 8.1 eV."], "structure": {"cell": {"a": 5.091, "b": 8.316, "c": 4.984, "beta": 119.2}, "sites": [["Al", "2a", 0.1709, 0, 0.4251], ["P", "2a", 0.1738, 0.3741, 0.247], ["O", "2a", -0.0557, 0.3855, 0.9057], ["O", "2a", 0.0805, 0.482, 0.4346], ["O", "2a", 0.1923, 0.2005, 0.3494], ["O", "2a", 0.52, 0.9296, 0.7043]], "relaxed_in": "r²SCAN", "starting_structure": "a measured one from the Crystallography Open Database"}, "ground_state": {"method": "r²SCAN", "program": "dft", "energy_above_hull_meV_per_atom": 10, "magnetic_order": "none"}, "notes_on_the_results": {"notes": ["Without the coupling, neither edge is a threefold level that lies clear of the other bands, so no split-off energy is given.", "Spins at the valence edge: the band's two branches lie within 1 meV of each other. Near the zone-boundary point k = (0.5, 0, 0) they have no splitting that is linear in k, or one with a coefficient under 0.05 eV Å. The fit gives about 0.010, which is too small to be resolved here.", "Spins at the conduction edge: the band's two branches lie within 1 meV of each other. Near Γ they have no splitting that is linear in k, or one with a coefficient under 0.05 eV Å.", "The remaining notes are on the crystal's structure and ground state.", "The crystal's relaxation moved far from the starting structure.", "The crystal lies 10 meV per atom above another structure of this formula, a measured one (COD 9010367) in space group P3_121."]}, "run_times": {"this_property": ["r²SCAN+SOC single point with band energies (12 atoms, 48 k-points, with a search for the band edges over many further k-points): 24 s on 16 vCPUs (AMD EPYC)."]}}